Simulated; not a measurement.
{"formula": "Fe3B", "space_group": "I-4", "property": "magnetic ground state among collinear orders", "method": {"name": "r²SCAN", "program": "dft", "known_error": "On metals of V to Ni other than oxides and halides in our tests, it told rightly whether a magnet has a net moment or is an antiferromagnet in 82 of 96, made strong magnets' net moments 14% too large on average, and gave moments to 13 of 22 that have no magnetic order."}, "notes": ["The moments are spins alone, and a site's is that within a sphere whose radius is about 0.4 of its atom's shortest bond.", "A label such as Fe1 counts that element's sites, in the structure's order.", "Moments that are too large can reverse the polarisation's sign, as they do in iron.", "A real form can lie above another if it is made at high pressure or temperature. DFT can also misrank two forms, as r²SCAN puts rutile above anatase, and hcp Co above bcc.", "r²SCAN puts the magnetic metals Cr, Fe and Co too low in energy beside many of their compounds, so one that has been made can seem unstable, most of all where that element is among its competing phases.", "In our tests r²SCAN made most magnetic metals' net moments too large, a few by over half. A weak moment can be several times too large, and even a large one may not be real."], "caution": "Some of these results are doubtful; see the notes after them.", "structure": {"cell": {"a": 8.605, "c": 4.268}, "sites": [["Fe", "8g", 0.0212, 0.1387, 0.2357], ["Fe", "8g", 0.0861, 0.6039, 1.0018], ["Fe", "8g", 0.1829, 0.7151, 0.511], ["B", "8g", 0.0346, 0.2069, 0.7329]], "relaxed_in": "r²SCAN", "starting_structure": "a calculated one from the Materials Project"}, "values": {"magnetic_order": "ferromagnetic", "kind_of_order_is_decided_in_this_method": true, "net_moment_μB_per_formula_unit": 7.29, "magnetisation_T": 2.15, "site_moments_μB": {"Fe1": 2.42, "Fe2": 2.65, "Fe3": 2.54, "B": -0.22}, "spin_polarisation_at_fermi_level_percent": -33, "list_of_orders": [{"order": "parallel spins", "energy_meV_per_magnetic_atom": 0}, {"order": "spins opposed in none of the Fe2–Fe3 pairs at 2.45 Å, none of the Fe1–Fe3 pairs at 2.46 Å, none at 2.50 Å and all of the Fe3–Fe3 pairs at 2.50 Å", "energy_meV_per_magnetic_atom": 145}, {"order": "spins opposed in none of the Fe2–Fe3 pairs at 2.45 Å, all of the Fe1–Fe3 pairs at 2.46 Å, all at 2.50 Å and none of the Fe3–Fe3 pairs at 2.50 Å", "energy_meV_per_magnetic_atom": 180}]}, "measured": ["Measured: saturation magnetisation 1.61 T (tetragonal, 298 K)."], "ground_state": {"method": "r²SCAN", "program": "dft", "energy_above_hull_meV_per_atom": 38}, "notes_on_the_results": {"notes": ["By their coarse meshes of k-points, the list's energies can be several meV off.", "The polarisation is averaged over about 0.1 eV, and is negative since it favours the minority spin.", "Another structure of this formula, one from the Materials Project in space group Pnma, lies 16 meV per atom below the crystal.", "This is the lowest state found from 18 collinear starts. The list's distances and energies, per Fe, are from rougher runs with fewer k-points, on the structure relaxed from parallel spins. With the two compared states relaxed and with the full k-points, the best other state lies 127 meV per Fe higher. The list leaves out further states, from +194 up."]}}